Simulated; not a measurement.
{"formula": "RbTl2Al3F12", "space_group": "R-3m", "property": "refractive index and optical absorption", "method": {"name": "r²SCAN by independent particles, moved to HSE06's gap, without excitons, local fields, phonons or spin–orbit coupling", "program": "dft", "known_error": "In our tests on 54 crystals with direct gaps over 1.2 eV, it missed the refractive index measured below the gap by 3% on average, while Abbe numbers were about a quarter too high, and absorption near the edge was often only half the measured."}, "notes": ["The onsets share the error of HSE06's gap. In our tests on ten halides of Tl or Pb, HSE06 without spin–orbit coupling missed the measured gap by 0.3 eV on average, either way.", "In our tests on five halides of Tl or Pb, HSE06's gap with the coupling was 0.4 to 1.0 eV narrower than the measured one.", "Coordinates of k are in the reciprocal axes of the conventional cell.", "The remaining notes are on the crystal's structure and ground state.", "Without spin–orbit coupling, the gap in r²SCAN of a halide of Tl or Pb is typically about 10% too narrow.", "With spin–orbit coupling a gap in r²SCAN is usually too narrow, so it needn't be nearer the real one than the gap without."], "caution": "Some of these results are doubtful; see the notes after them.", "structure": {"cell": {"a": 7.055, "c": 18.29}, "sites": [["Rb", "3a", 0, 0, 0], ["Tl", "6c", 0, 0, 0.3676], ["Al", "9d", 0.5, 0, 0.5], ["F", "18h", 0.1232, 0.8768, 0.1524], ["F", "18h", 0.1402, 0.8598, 0.7388]], "relaxed_in": "r²SCAN", "starting_structure": "a calculated one from the Alexandria database"}, "values": {"refractive_index_at_long_wavelengths": 1.55, "electronic_permittivity": 2.4, "refractive_index_at_589_nm": 1.57, "refractive_index_at_589_nm_by_polarisation": {"across c": 1.57, "along c": 1.56}, "birefringence_at_long_wavelengths": 0.003, "birefringence_at_589_nm": 0.005, "abbe_number": 50, "onset_of_direct_absorption_at_1_per_μm_eV": 6.86, "onset_above_band_gap_eV": 0.04, "onset_of_direct_absorption_at_10_per_μm_eV": 6.86, "direct_absorption_at_589_nm_per_μm": 0, "efficiency_of_an_ideal_solar_cell_0.5_μm_thick_by_direct_absorption_percent": 0.0}, "ground_state": {"method": "r²SCAN", "program": "dft", "energy_above_hull_meV_per_atom": 14, "magnetic_order": "none"}, "notes_on_the_results": {"notes": ["Every transition is moved up by 0.70 eV, which makes the least direct gap 6.86 eV, as in HSE06. The band gap in HSE06 is 6.82 eV, and without phonons nothing is absorbed between the two.", "The transition across r²SCAN's least direct gap, at a point near k = (0.32, 0.29, 0.14), is allowed: its Kane energy 2|p|²/m is 2.99 eV, as a mean over polarisations (4.4 across c and 0.13 along c). That is summed over the 2 transitions within about 0.03 eV of the lowest.", "The polarisations' onsets lie close together: their spread, from where one reaches 1 per μm to where all do, is 0.01 eV.", "Up to 14 eV, the mean ε₂, smoothed by 0.1 eV, has 5 peaks, of which the lowest in energy and the most prominent are 4.2 at 7.3 eV, 2.1 at 8.0 eV, 2.9 at 8.9 eV and 3.0 at 9.8 eV.", "Spin–orbit coupling, which is left out, narrows the least direct gap by 0.28 eV, and may move the onsets by as much."]}, "run_times": {"this_property": ["HSE06 single point with band energies (18 atoms, 25 k-points, bands at 6 k-points): 29 s on 16 vCPUs (Intel Xeon).", "r²SCAN single point with independent-particle optics (18 atoms, 4×4×4 k-mesh, 124 bands, k·p interpolation between the k-points): 45 s on 4 vCPUs (Intel Xeon).", "r²SCAN single point with independent-particle optics (18 atoms, 4×4×4 k-mesh, 1 k-point for the optics, 39 empty bands): 16 s on 4 vCPUs (Intel Xeon).", "Together these used 12 vCPU-minutes."]}}